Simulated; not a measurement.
{"formula": "PdC8O2N2H10I2", "space_group": "P-1", "property": "electric field gradients and quadrupole couplings", "method": {"name": "r²SCAN+rVV10", "program": "dft", "known_error": "In our tests on 74 crystals, 83 quadrupole couplings of various elements lay typically 10% from the measured ones, and within 25% four times in five, though small ones can be far off."}, "notes": ["The gradients are for atoms at rest. Vzz is the tensor's principal value of largest size. A coupling is the size of eQVzz/h, for the isotope's tabulated quadrupole moment Q (Stone, IAEA, INDC(NDS)-0833, 2021). A site's number counts its element's sites in the structure's order.", "Spin–orbit coupling is left out, which can move the gradients at and beside I. In our tests it moved some heavy elements' by next to nothing, and Bi's in Bi₂Se₃ by over half.", "Our tests had no ²H, and no ¹⁴N in a molecule. Where water or a CH₃, NH₃ or NH₄ group turns, a measured coupling is an average, and can be far smaller.", "The remaining notes are on the crystal's structure and ground state.", "In a crystal of molecules, the gap in r²SCAN+rVV10 was typically 35 to 45% narrower than by G₀W₀ in our tests.", "With spin–orbit coupling a gap in r²SCAN+rVV10 is usually too narrow, so it needn't be nearer the real one than the gap without."], "caution": "Some of these results are doubtful; see the notes after them.", "values": {"sites": {"N": {"Vzz_1e21_V_per_m2": -4.4, "asymmetry": 0.26, "isotope": "14N", "quadrupole_coupling_size_MHz": 2.17, "highest_NQR_line_MHz": 1.77}, "H1": {"Vzz_1e21_V_per_m2": 2.88, "asymmetry": 0.11, "isotope": "2H", "quadrupole_coupling_size_MHz": 0.199, "highest_NQR_line_MHz": 0.154}, "H2": {"Vzz_1e21_V_per_m2": 2.72, "asymmetry": 0.07, "isotope": "2H", "quadrupole_coupling_size_MHz": 0.188, "highest_NQR_line_MHz": 0.145}, "H3": {"Vzz_1e21_V_per_m2": 2.68, "asymmetry": 0.08, "isotope": "2H", "quadrupole_coupling_size_MHz": 0.185, "highest_NQR_line_MHz": 0.142}, "H4": {"Vzz_1e21_V_per_m2": 2.86, "asymmetry": 0.09, "isotope": "2H", "quadrupole_coupling_size_MHz": 0.198, "highest_NQR_line_MHz": 0.153}, "H5": {"Vzz_1e21_V_per_m2": 2.76, "asymmetry": 0.07, "isotope": "2H", "quadrupole_coupling_size_MHz": 0.19, "highest_NQR_line_MHz": 0.146}, "Pd": {"Vzz_1e21_V_per_m2": null}, "C1": {"Vzz_1e21_V_per_m2": -4.59, "asymmetry": 0.14}, "C2": {"Vzz_1e21_V_per_m2": -3.48, "asymmetry": 1.0}, "C3": {"Vzz_1e21_V_per_m2": 3.93, "asymmetry": 0.12}, "C4": {"Vzz_1e21_V_per_m2": -2.69, "asymmetry": 0.41}, "O": {"Vzz_1e21_V_per_m2": 13.6, "asymmetry": 0.07, "isotope": "17O", "quadrupole_coupling_size_MHz": 8.43, "highest_NQR_line_MHz": 2.53}, "I": {"Vzz_1e21_V_per_m2": 58.6, "asymmetry": 0.18, "Vzz_axis": "towards a neighbouring Pd", "isotope": "127I", "quadrupole_coupling_size_MHz": 974, "highest_NQR_line_MHz": 290}}}, "structure": {"cell": {"a": 5.995, "b": 7.329, "c": 7.968, "alpha": 70.52, "beta": 75.99, "gamma": 78.93}, "sites": [["N", "2i", 0.4091, 0.805, 0.7839], ["H", "2i", 0.2386, 0.7906, 0.4319], ["H", "2i", 0.3372, 0.094, 0.1398], ["H", "2i", 0.3142, 0.3505, 0.0918], ["H", "2i", 0.3572, 0.3131, 0.4196], ["H", "2i", 0.4626, 0.7699, 0.0413], ["Pd", "1a", 0, 0, 0], ["C", "2i", 0.189, 0.8853, 0.8054], ["C", "2i", 0.2822, 0.8046, 0.5501], ["C", "2i", 0.4353, 0.2187, 0.094], ["C", "2i", 0.4718, 0.7541, 0.6242], ["O", "2i", 0.1084, 0.8855, 0.6619], ["I", "2i", 0.0357, 0.349, 0.7678]], "relaxed_in": "r²SCAN+rVV10", "starting_structure": "a measured one from the Crystallography Open Database"}, "ground_state": {"method": "r²SCAN+rVV10", "program": "dft", "energy_above_hull_meV_per_atom": 296, "magnetic_order": "none"}, "notes_on_the_results": {"notes": ["In 10²¹ V/m², Vzz comes out as −13.4 (asymmetry 0.52) at Pd. That isn't given as a value, since it's what is left of large parts that cancel, on which our codes have disagreed.", "By Löwdin's projections, I's p orbital along the axis of Vzz holds 1.54 electrons, and the two across it 1.94 each on average. These counts move charge from anions to cations, so they compare only between sites with like neighbours, and to about 0.03 electron. In our tests such counts followed large changes of a gradient, but not always those of about 10%.", "Where the asymmetry is near 1, Vzz's sign and axis say little.", "The remaining notes are on the crystal's structure and ground state.", "Its volume ends 7% smaller than in the measured structure from which it began. The calculation leaves out thermal and zero-point expansion."]}, "run_times": {"this_property": ["r²SCAN+rVV10 single point with electric field gradients (25 atoms, 140 k-points): 15 s on 16 vCPUs (AMD EPYC).", "r²SCAN+rVV10 single point (25 atoms, 140 k-points): 25 s on 16 vCPUs (AMD EPYC).", "Together these used 11 vCPU-minutes."]}}